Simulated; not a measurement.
{"formula": "Li2TiO3", "space_group": "C2/c", "property": "dielectric response", "method": {"name": "r²SCAN perturbation theory, at 0 K", "program": "dft", "known_error": "In our tests against measurements, in r²SCAN, electronic permittivities under 5, in transition metals' compounds, were typically 10% off (4 crystals), and static ones from 20 to 40 were 16% off (20, mostly measured at room temperature)."}, "notes": ["The indices and the reflectance, at normal incidence, hold well below the gap and above the vibrations, and the polarisability is by Clausius and Mossotti's relation. A single permittivity is a mean over directions, and the single index and the reflectance follow from the mean electronic permittivity. The principal indices are listed lowest first, and the birefringence is their spread.", "Tensors have x along a and y in the plane of a and b, and a Born tensor is that of the atom at its site's listed position, with a row for each direction of the field. An element's sites are numbered in the structure's order.", "The listed frequencies are harmonic, at Γ and transverse, with each degenerate set given once. Stability away from Γ wasn't calculated.", "The remaining notes are on the crystal's structure and ground state.", "In a wide-gap oxide of Ti, V, Nb, Ta, Mo or W, the gap in r²SCAN is typically 0 to 15% below the measured edge of absorption, by our tests."], "caution": "Some of these results are doubtful; see the notes after them.", "values": {"static_permittivity": 30.4, "electronic_permittivity": 4.38, "ionic_permittivity": 26.1, "refractive_index": 2.09, "principal_refractive_indices": [1.872, 2.19, 2.198], "birefringence": 0.326, "reflectance_below_the_gap": 0.125, "electronic_polarisability_Å3_per_formula_unit": 6.67, "static_permittivity_tensor": [[38.9, 0, -0.9], [0, 38.1, 0], [-0.9, 0, 14.3]], "electronic_permittivity_tensor": [[4.8, 0, 0.01], [0, 4.83, 0], [0.01, 0, 3.51]], "born_charges_e": [{"site": "Li1", "mean": 1.2, "tensor": [[1.13, 0.2, 0.02], [0.19, 0.91, -0.02], [-0.02, 0.04, 1.57]]}, {"site": "Li2", "mean": 0.97, "tensor": [[1.21, 0, 0.01], [0, 1.2, 0], [0, 0, 0.49]]}, {"site": "Li3", "mean": 1.21, "tensor": [[0.97, 0.1, 0], [0.09, 1.08, -0.01], [0.01, 0.02, 1.57]]}, {"site": "Ti1", "mean": 4.92, "tensor": [[5.9, 0, 0.1], [0, 5.92, 0], [0, 0, 2.92]]}, {"site": "Ti2", "mean": 4.92, "tensor": [[5.86, 0, -0.08], [0, 5.97, 0], [0.03, 0, 2.93]]}, {"site": "O1", "mean": -2.4, "tensor": [[-1.77, 0.03, 0.42], [-0.01, -3.6, -0.02], [0.38, -0.01, -1.83]]}, {"site": "O2", "mean": -2.4, "tensor": [[-3.1, -0.74, -0.23], [-0.75, -2.24, 0.36], [-0.2, 0.31, -1.87]]}, {"site": "O3", "mean": -2.41, "tensor": [[-3.16, -0.79, -0.2], [-0.85, -2.24, 0.36], [-0.19, 0.32, -1.83]]}], "infrared_active_frequencies_cm-1": [69, 178, 187, 216, 225, 238, 255, 262, 297, 300, 309, 316, 319, 326, 340, 375, 383, 387, 395, 404, 404, 427, 437, 449, 460, 485, 489, 496, 520, 525, 537, 568, 568, 636, 674, 693], "permittivity_that_each_adds": [0.96, 0.11, 0.04, 0.15, 1.21, 1.86, 9.71, 5.88, 0.32, 0.25, 0.05, 0.39, 0.34, 1.23, 1.08, 1.09, 0.05, 0.15, 0.04, 0.0, 0.08, 0.0, 0.19, 0.22, 0.37, 0.14, 0.02, 0.04, 0.0, 0.01, 0.0, 0.0, 0.0, 0.08, 0.0, 0.0], "other_optical_frequencies_cm-1": [68, 96, 97, 194, 254, 258, 272, 280, 285, 297, 307, 331, 341, 352, 371, 387, 396, 402, 405, 429, 430, 442, 462, 485, 487, 489, 523, 527, 565, 567, 650, 675, 734], "highest_polar_longitudinal_frequency_cm-1": 773}, "measured": ["Measured: static permittivity 22.2 (β, monoclinic, ceramic, microwave frequency, sintered at 1250 C, not fully dense (3.183 g/cm3)).", "Measured: static permittivity 24.01 (ceramic, microwave frequency, sintered with LiF aid).", "Measured: static permittivity 22 (ceramic, microwave frequency)."], "structure": {"cell": {"a": 5.047, "b": 8.761, "c": 9.694, "beta": 100.23}, "sites": [["Li", "4c", 0.25, 0.25, 0], ["Li", "4e", 0, 0.5842, 0.25], ["Li", "8f", 0.2396, 0.4203, 0.4995], ["Ti", "4e", 0, 0.2494, 0.25], ["Ti", "4e", 0, 0.9172, 0.25], ["O", "8f", 0.1057, 0.0842, 0.1365], ["O", "8f", 0.1389, 0.406, 0.1341], ["O", "8f", 0.1401, 0.2371, 0.6364]], "relaxed_in": "r²SCAN", "starting_structure": "a measured one from the Crystallography Open Database"}, "ground_state": {"method": "r²SCAN", "program": "dft", "energy_above_hull_meV_per_atom": 0, "magnetic_order": "none"}, "notes_on_the_results": {"notes": ["The k-mesh may be coarse for the vibrations. It wasn't refined further, since a small error in their forces would change the static permittivity by under 4%.", "Of the 26.1 that the ions add to the mean permittivity, 9.71 comes from the vibration at 255 cm⁻¹ (kinetic energy 45% O, 32% Li and 24% Ti) and 5.88 from that at 262 cm⁻¹ (50% Li, 31% O and 19% Ti). The lowest vibration that adds 0.1 or more is at 69 cm⁻¹ (93% Ti), and adds 0.96. The polar vibrations' mean frequency, weighted by what each adds and taken over inverse squares, is 218 cm⁻¹.", "The lowest optical vibration's kinetic energy is 92% Ti, and the highest one's 59% O and 36% Ti.", "The structure's symmetry forbids piezoelectricity."]}, "run_times": {"this_property": ["r²SCAN DFPT Γ-point phonons, permittivity and Born charges with their ground state (24 atoms, 50 k-points, further k-points of its own for the field's response): 41 s on 16 vCPUs (AMD EPYC)."]}}